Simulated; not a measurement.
{"formula": "Na2Pa2Te5", "space_group": "Cmce", "property": "relaxed structure and formation energy", "method": {"name": "r²SCAN+rVV10", "program": "dft", "known_error": "On compounds of Pa to Cm in our tests, with or without rVV10, it missed over 50 measured formation enthalpies by 0.07 to 0.08 eV per atom and 147 volumes by 2.2% on average. Its competing phases and elements may have used any of our builds. Put on one zero, their energies agreed within 0.13 meV per atom in nine of ten, but about one magnetic run in fifty ended in another state."}, "notes": ["A learned potential took the relaxation's first steps, and DFT finished it. No distortion of lower symmetry was looked for, except any that an order of spins or orbitals brings, so the crystal may be unstable against one.", "The values with spin–orbit coupling rest on a further run, with no atom moved and the spins started along c. All the others leave it out. With Pa to Cm we haven't tested the coupling's effect on the formation energy against measurement, and it can differ much between functionals and between programs.", "The hull is built from a list of measured and predicted phases of these elements, in the same method. Most of those were relaxed by a learned potential and then loosely by DFT, which in a few left the potential's cell as it was.", "In our tests the cohesive energies of Th to Cm missed by up to 1 eV per atom.", "A label such as Te1 counts that element's sites, in the structure's order.", "The formation energy is relative to bcc Na, tetragonal Pa and trigonal Te.", "Our list of phases has no other structure of this formula, so none was compared.", "Few compounds of Pa have been made, so a missing competing phase is likelier than usual.", "A partly filled 5f shell has several states in r²SCAN, and a calculation can end in one that is up to 0.1 eV per atom above the lowest, with another gap and another ranking of the magnetic orders. In our tests, r²SCAN's volumes for metals with moments on uranium, plutonium or americium ran from 6% too small to 15% too large.", "Protactinium has no stable isotope, so this crystal is radioactive.", "r²SCAN+rVV10 can choose the wrong magnetic order, or give one to a crystal that really has none."], "caution": "Some of these results are doubtful; see the notes after them.", "structure": {"cell": {"a": 15.676, "b": 8.4, "c": 8.421}, "sites": [["Na", "8d", 0.2009, 0, 0], ["Pa", "8f", 0, 0.1453, 0.3439], ["Te", "4a", 0, 0, 0], ["Te", "16g", 0.1294, 0.1519, 0.6479]], "relaxed_in": "r²SCAN+rVV10", "before_relaxation": {"source": "a calculated one from the Alexandria database", "space_group": "Cmce", "cell": {"a": 15.987, "b": 8.367, "c": 8.414}, "sites": [["Na", "8d", 0.2013, 0, 0], ["Pa", "8f", 0, 0.1504, 0.3485], ["Te", "4a", 0, 0, 0], ["Te", "16g", 0.1274, 0.15, 0.6487]]}}, "values": {"formation_energy_eV_per_atom": -1.09, "energy_above_hull_meV_per_atom": 34, "cohesive_energy_eV_per_atom": 4.26, "band_gap_eV": 0.08, "gap_is_direct": true, "least_direct_gap_eV": 0.08, "density_g_per_cm3": 6.86, "volume_Å3_per_atom": 30.8, "magnetic_order": "ferromagnetic", "kind_of_order_is_decided_in_this_method": false, "net_moment_μB_per_formula_unit": 2.0, "formation_energy_with_spin_orbit_eV_per_atom": -1.09, "band_gap_with_spin_orbit_eV": 0.0, "dimensions_of_bonding": 3, "is_polar": false, "nearest_neighbours_Å": {"Pa–Te": 3.12, "Na–Te": 3.15}, "neighbours": {"Na": "7 Te at 3.15 to 3.42 Å", "Pa": "8 Te at 3.12 to 3.27 Å and 1 Pa at 3.59 Å", "Te1": "4 Pa (2 at 3.14 and 2 at 3.26 Å) and 2 Na at 3.15 Å", "Te2": "3 Pa (1 at 3.12, 1 at 3.22 and 1 at 3.27 Å) and 3 Na (1 at 3.20, 1 at 3.37 and 1 at 3.42 Å)"}, "lowest_mixture_of_other_formulas": [{"formula": "Na2PaTe3", "space_group": "C2/m", "share_of_atoms": 0.667, "formation_energy_eV_per_atom": -1.164, "structure_is_from": "Alexandria"}, {"formula": "PaTe2", "space_group": "Immm", "share_of_atoms": 0.333, "formation_energy_eV_per_atom": -1.044, "structure_is_by_analogy": true}], "energy_above_that_mixture_meV_per_atom": 34}, "notes_on_the_results": {"notes": ["Through its 7 Te, Na shares faces with 4 Pa, edges with 4 Na and 2 Pa, and corners with 5 Na and 6 Pa. Through its 8 Te, Pa shares faces with 4 Na and 5 Pa, edges with 2 Na, and corners with 6 Na and 2 Pa.", "The moments on protactinium are the spins alone, without the orbital moment, which opposes the spin and is usually as large or larger. The real moments on protactinium, and their order, may be quite different, and in many such metals they vanish.", "The magnetic order is undecided, since the lowest states are too close to rank with confidence.", "The band gap is direct, at Γ. Both edges of the gap belong to the majority spin.", "With spin–orbit coupling any gap is at most 0.02 eV.", "In r²SCAN+rVV10, a gap as narrow as this crystal's is often half the real one, or less."]}, "run_times": {"relaxation_and_ground_state": ["The learned potential PET-MAD, first guess at the structure, which DFT may not use (18 atoms): 14 s on 4 vCPUs (AMD EPYC).", "r²SCAN+rVV10 single point, 17 runs: from 10 s (18 atoms, 72 k-points, light settings) to 9.5 min (72 atoms, 64 k-points, spin-polarised, light settings) on 16 vCPUs (Intel Xeon), summing to 21 min.", "r²SCAN+rVV10 relaxation (18 atoms, 90 k-points, spin-polarised, 6 steps): 61 s on 16 vCPUs (Intel Xeon).", "r²SCAN+rVV10 single point (18 atoms, 72 k-points, spin-polarised, light settings): 3.1 min on 16 vCPUs (Intel Xeon).", "r²SCAN+rVV10 single point with band energies, 3 runs (18 atoms, spin-polarised): from 43 s (72 k-points, bands at 11 k-points) to 1.8 min (180 k-points, bands at 101 k-points) on 16 vCPUs (Intel Xeon), summing to 3.5 min.", "r²SCAN+rVV10+SOC single point with band energies (18 atoms, 72 k-points, bands at 11 k-points): 84 s on 16 vCPUs (Intel Xeon).", "Together these used 8.0 vCPU-hours."]}}